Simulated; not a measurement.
{"formula": "C18H9F4NO2", "space_group": "P-1", "property": "band gap", "method": {"name": "HSE06, without phonons or spin–orbit coupling, but for the values that name the coupling", "program": "dft", "known_error": ""}, "notes": ["HSE06's band edges were sought on its k-mesh, at points where the ground state's bands lie at or near their edges, and where its own levels pointed to a narrower gap. So a place that symmetry doesn't fix is usually taken from those bands, and is only rough.", "Coordinates of k are in the reciprocal axes of the conventional cell."], "values": {"band_gap_eV": 2.65, "gap_type": "indirect", "valence_top_at": "zone-boundary point k = (0.5, 0, 0.5)", "conduction_bottom_at": "zone-boundary point k = (0, 0.5, 0)", "least_direct_gap_eV": 2.68, "least_direct_gap_at": "near k = (0.28, −0.07, 0.43)", "band_gap_with_spin_orbit_eV": 2.65}, "structure": {"cell": {"a": 6.158, "b": 9.75, "c": 11.966, "alpha": 84.62, "beta": 87.99, "gamma": 73.68}, "sites": [["C", "2i", -0.0057, 0.1935, 0.0636], ["C", "2i", 0.0064, 0.5916, 0.6775], ["C", "2i", 0.0318, 0.0593, 0.677], ["C", "2i", 0.0512, 0.0772, 0.144], ["C", "2i", 0.0717, 0.4895, 0.7682], ["C", "2i", 0.0996, 0.2522, 0.5519], ["C", "2i", 0.0997, 0.9468, 0.7704], ["C", "2i", 0.1004, 0.7329, 0.5062], ["C", "2i", 0.1652, 0.15, 0.6421], ["C", "2i", 0.1683, 0.6257, 0.6032], ["C", "2i", 0.169, 0.9259, 0.3799], ["C", "2i", 0.2228, 0.7136, 0.9371], ["C", "2i", 0.2345, 0.8232, 0.4693], ["C", "2i", 0.2992, 0.4186, 0.7859], ["C", "2i", 0.3136, 0.8504, 0.7739], ["C", "2i", 0.3781, 0.7381, 0.8571], ["C", "2i", 0.397, 0.5552, 0.6235], ["C", "2i", 0.4619, 0.4515, 0.713], ["H", "2i", 0.0552, 0.5352, 0.1748], ["H", "2i", 0.1713, 0.3526, 0.3344], ["H", "2i", 0.2013, 0.3253, 0.529], ["H", "2i", 0.2715, -0.0018, 0.3559], ["H", "2i", 0.3172, 0.1439, 0.6877], ["H", "2i", 0.3505, 0.338, 0.8557], ["H", "2i", 0.3883, 0.8163, 0.5133], ["H", "2i", 0.3605, 0.6039, 0.2741], ["H", "2i", 0.4752, 0.4208, 0.4334], ["O", "2i", 0.2687, 0.8452, 0.1356], ["O", "2i", 0.4368, 0.014, 0.115], ["N", "2i", 0.2691, 0.971, 0.1313], ["F", "2i", 0.1361, 0.2135, 0.9819], ["F", "2i", 0.282, 0.6055, 0.0157], ["F", "2i", 0.4108, 0.3446, 0.14], ["F", "2i", 0.4691, 0.8616, 0.6954]], "relaxed_in": "r²SCAN+rVV10", "starting_structure": "a measured one from the Crystallography Open Database"}, "ground_state": {"method": "r²SCAN+rVV10", "program": "dft", "energy_above_hull_meV_per_atom": 424, "band_gap_eV": 1.89, "magnetic_order": "none"}, "notes_on_the_results": {"notes": ["Spin–orbit coupling doesn't change the gap in r²SCAN on this structure, and so is taken not to change HSE06's.", "The remaining notes are on the crystal's structure and ground state.", "Its volume ends 6% smaller than in the measured structure from which it began. The calculation leaves out thermal and zero-point expansion."]}, "run_times": {"this_property": ["HSE06 single point with band energies (68 atoms, 16 k-points, bands at 5 k-points): 51 s on 32 vCPUs (Intel Xeon).", "r²SCAN single point, 2 runs (68 atoms): 16 s (16 k-points) and 25 s (60 k-points) on 16 vCPUs (Intel Xeon).", "r²SCAN single point with band energies, 3 runs (68 atoms, 16 k-points): from 14 s (bands at 15 k-points) to 27 s (bands at 29 k-points) on 16 vCPUs (Intel Xeon), summing to 66 s.", "r²SCAN+SOC single point with band energies (68 atoms, 16 k-points, with a search for the band edges over many further k-points): 2.1 min on 16 vCPUs (Intel Xeon).", "Together these used 90 vCPU-minutes.", "Of these, the runs added for a study of the band edges with spin–orbit coupling (methods run: r²SCAN, r²SCAN+SOC) used 63 vCPU-minutes.", "A calculation may also rest on runs that weren't added for it."]}}